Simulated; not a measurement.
{"formula": "AgVF6", "space_group": "P4_2/mcm", "property": "Seebeck coefficient against doping and temperature", "of": {"carriers": "electrons"}, "method": {"name": "Boltzmann equation at a constant relaxation time, on r²SCAN's bands with spin–orbit coupling", "program": "The DFT code and BoltzTraP2 26.3.1", "known_error": "In our only tests with gaps over 1 eV in r²SCAN, on three oxides and TiCoSb, whose gaps reach 2.2 eV, it fell short of all 14 measured coefficients, typically by a third. Our checks add no k-points between the lines that a note describes, so a value can occasionally be off by several times what they show, above all where many bands cross near an edge, as in a supercell."}, "notes": ["Each mass is that of one parabolic band with as many electrons and the same conductivity or Seebeck coefficient. Those are of the electrons alone, and count the undoped crystal's own among them.", "The values without an axis are for grains of all orientations side by side.", "While one sign of carrier conducts, the coefficient depends on how the relaxation time changes with energy, and not on its length. The second set of values has scattering in proportion to the density of states, which in doped crystals missed measurements by more, nearly always falling short, and sometimes had the wrong sign.", "Doping only moves the Fermi level in the static crystal's bands, which is crude at 10²¹ per cm³. Phonon drag and polarons are left out, and whether the crystal can be so doped or so heated isn't calculated.", "The remaining notes are on the crystal's structure and ground state.", "r²SCAN puts Cu's and Ag's filled d levels too high, so such a compound's gap is typically 1 to 2 eV too narrow, and can close."], "caution": "Some of these results are doubtful; see the notes after them.", "structure": {"cell": {"a": 4.79, "c": 9.139}, "sites": [["Ag", "2b", 0, 0, 0.25], ["V", "2c", 0.5, 0.5, 0], ["F", "4i", 0.236, 0.236, 0], ["F", "8o", 0.3128, 0.3128, 0.3624]], "relaxed_in": "r²SCAN", "starting_structure": "a guess, made by putting other elements into another crystal's structure, and relaxing or resizing it with learned potentials"}, "values": {"net_doping_per_cm3": [1e+18, 1e+19, 1e+20, 1e+21], "seebeck_coefficient_microvolt_per_K": {"300 K": [-841, -642, -444, -249], "600 K": [-892, -703, -504, -306], "900 K": [456, -311, -520, -327]}, "seebeck_coefficient_with_scattering_by_density_of_states_microvolt_per_K": {"300 K": [-771, -572, -375, -182], "600 K": [-828, -669, -471, -274], "900 K": [635, 172, -489, -314]}, "seebeck_coefficient_by_axis_microvolt_per_K": {"a": {"300 K": [-849, -650, -452, -259], "600 K": [-900, -714, -515, -317], "900 K": [519, -228, -526, -335]}, "c": {"300 K": [-835, -636, -438, -240], "600 K": [-885, -692, -494, -295], "900 K": [346, -413, -514, -319]}}, "conductivity_over_relaxation_time_1e18_per_ohm_m_s": {"300 K": [0.0009, 0.009, 0.089, 0.83], "600 K": [0.00043, 0.0043, 0.043, 0.41], "900 K": [0.0044, 0.0041, 0.029, 0.28]}, "conductivity_over_relaxation_time_by_axis_1e18_per_ohm_m_s": {"a": {"300 K": [0.0006, 0.006, 0.059, 0.55], "600 K": [0.00032, 0.0031, 0.031, 0.3], "900 K": [0.0042, 0.0034, 0.022, 0.21]}, "c": {"300 K": [0.0015, 0.015, 0.15, 1.4], "600 K": [0.00067, 0.0066, 0.066, 0.63], "900 K": [0.0048, 0.0055, 0.042, 0.41]}}, "undoped_seebeck_coefficient_microvolt_per_K": {"600 K": 799, "900 K": 529}, "undoped_seebeck_coefficient_with_scattering_by_density_of_states_microvolt_per_K": {"600 K": 979, "900 K": 647}, "undoped_seebeck_coefficient_by_axis_microvolt_per_K": {"a": {"600 K": 880, "900 K": 576}, "c": {"600 K": 645, "900 K": 442}}, "undoped_conductivity_over_relaxation_time_1e18_per_ohm_m_s": {"600 K": 7.6e-05, "900 K": 0.005}, "undoped_conductivity_over_relaxation_time_by_axis_1e18_per_ohm_m_s": {"a": {"600 K": 7.4e-05, "900 K": 0.0048}, "c": {"600 K": 7.9e-05, "900 K": 0.0053}}, "undoped_carriers_of_each_sign_per_cm3": {"600 K": 2.5e+16, "900 K": 2.6e+18}, "fermi_level_above_the_conduction_band_bottom_eV": {"300 K": [-0.2, -0.14, -0.08, -0.02], "600 K": [-0.47, -0.35, -0.23, -0.11], "900 K": [-0.65, -0.56, -0.38, -0.2]}, "conductivity_mass_in_electron_masses": {"300 K": [31, 31, 32, 34], "600 K": [65, 65, 66, 68], "900 K": [99, 99, 99, 100]}, "seebeck_mass_in_electron_masses": {"300 K": [15, 15, 15, 14], "600 K": [12, 12, 12, 11], "900 K": [9.3, 9.3, 9.3, 9.1]}, "highest_power_factor_over_relaxation_time_1e10_W_per_m_K2_s": {"300 K": 5.1, "600 K": 3.9, "900 K": 3.0}, "doping_at_that_power_factor_per_cm3": {"300 K": 1e+21, "600 K": 1e+21, "900 K": 1e+21}, "seebeck_coefficient_at_that_power_factor_microvolt_per_K": {"300 K": -249, "600 K": -306, "900 K": -327}, "gap_of_these_bands_eV": 1.23}, "ground_state": {"method": "r²SCAN", "program": "dft", "energy_above_hull_meV_per_atom": 7, "magnetic_order": "none"}, "notes_on_the_results": {"notes": ["The undoped crystal's own electrons and holes change the coefficient by 10 μV/K or more up to 10¹⁹ per cm³ at 900 K, and the second set's often at heavier doping and lower temperature too. Those values, of which some even have their sign reversed, hang on the gap, and on giving electrons and holes the same relaxation time. r²SCAN usually makes a gap too narrow. HSE06 gives these bands a gap of 2.40 eV.", "The electrons are so heavy that they may hop rather than move in bands, which the calculation assumes.", "The bands have a gap of 1.23 eV, against a gap of 1.33 eV without spin–orbit coupling.", "Within 0.3 eV of their bottom, the conduction bands have minima at M (one valley), at X (2 valleys, 0.01 eV higher), at M (one valley, shared by 2 bands, 0.05 eV higher), at Γ (one valley, 0.09 eV higher) and further off at other points. Valleys with a barrier of under 15 meV between them count as one. Where two bands cross, the interpolation can make the crossing look like a valley.", "The sums count the calculated bands' states within 1.2 eV of the band edges, with BoltzTraP2's limit on the Fermi function's argument (fd._FD_XMAX) set to 60. For the second set, our script finds the mean squared velocity at each energy in bins of 0.005 meV, on up to eight randomly shifted k-meshes.", "BoltzTraP2 interpolated the bands from 140 k-points that symmetry leaves distinct, and misses further points near the edges by about 1 meV. The crystal's lattice planes lie up to 9.1 Å apart, so each k-point near a band edge was put on a line of 12 across the zone, at right angles to those planes. As a check, the sums were repeated with lines of half as many, and with a Fourier series that is smoother from one line to the next, each time with other random shifts. That changes the given tables of Seebeck coefficients and conductivities by 2% or less, with a coefficient's size taken as at least 86 μV/K and at most 500.", "The undoped values hang on the gap, and the coefficient above all on the assumption that electrons and holes have the same relaxation time. At 600 K they hold only for a perfect crystal, since a real one's defects can outnumber so few carriers. At 300 K so few carriers cross the gap that they aren't given.", "The highest power factor is sought among the dopings of 10¹⁷ to 10²¹ per cm³ that give the coefficient the carriers' own sign, and leave the Fermi level within 0.5 eV of the gap. At 300, 600 and 900 K it is still rising at one of those limits.", "The remaining notes are on the crystal's structure and ground state.", "The crystal lies 7 meV per atom above another structure of this formula, one from Alexandria in space group R-3."]}, "run_times": {"this_property": ["r²SCAN+SOC single point with band energies, 2 runs (16 atoms, 75 k-points): 15 s (bands at 35 k-points) and 39 s (bands at 30 k-points) on 16 vCPUs (Intel Xeon).", "r²SCAN+SOC single point with band energies (16 atoms, 75 k-points, bands at 109 k-points): 4.1 min on 4 vCPUs (Intel Xeon).", "BoltzTraP2, band interpolation and Boltzmann transport, 3 runs (16 atoms, 16 bands): from 11 s (77 irreducible k-points) to 12 s (140 irreducible k-points) on 4 vCPUs (AMD EPYC), summing to 34 s.", "BoltzTraP2, band interpolation and search for valleys (16 atoms, 16 bands, 37 irreducible k-points): 3 s on 4 vCPUs (AMD EPYC).", "Together these used 33 vCPU-minutes."]}}